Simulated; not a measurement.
{"formula": "SrBi5O9", "space_group": "P1", "property": "magnetic ground state among collinear orders", "method": {"name": "r²SCAN+rVV10", "program": "dft", "known_error": "On oxides and halides that come out as metals without a U in our tests, it told rightly whether a magnet has a net moment or is an antiferromagnet in 25 of 44, and gave moments to 32 of 38 that have no magnetic order. Its competing phases and elements may have used one too. Put on one zero, their energies agreed within 0.13 meV per atom in nine of ten, but about one magnetic run in fifty ended in another state."}, "notes": ["The values leave out spin–orbit coupling."], "caution": "Some of these results are doubtful; see the notes after them.", "values": {"magnetic_order": "none", "kind_of_order_is_decided_in_this_method": true, "net_moment_μB_per_formula_unit": 0.0}, "structure": {"cell": {"a": 4.01, "b": 6.848, "c": 10.253, "alpha": 68.67, "beta": 79.32, "gamma": 89.12}, "sites": [["Sr", "1a", 0, 0, 0], ["Bi", "1a", 0.2619, 0.561, 0.6375], ["Bi", "1a", 0.3793, 0.0172, 0.3161], ["Bi", "1a", 0.5051, 0.5062, 0.9607], ["Bi", "1a", 0.6658, 1.0379, 0.6505], ["Bi", "1a", 1.0003, 0.5045, 0.3151], ["O", "1a", 0.0708, 0.5998, 0.0886], ["O", "1a", 0.1377, 0.3935, 0.8586], ["O", "1a", 0.1962, 1.0276, 0.5853], ["O", "1a", 0.4422, 0.1608, 0.0956], ["O", "1a", 0.7286, 0.7825, 0.2795], ["O", "1a", 0.5698, 0.9602, 0.8663], ["O", "1a", 0.6504, 0.6882, 0.7029], ["O", "1a", 0.6802, 0.3831, 0.5758], ["O", "1a", 0.7623, 0.2184, 0.3268]], "relaxed_in": "r²SCAN+rVV10", "starting_structure": "a calculated one from the Alexandria database"}, "ground_state": {"method": "r²SCAN+rVV10", "program": "dft", "energy_above_hull_meV_per_atom": 105}, "notes_on_the_results": {"notes": ["The crystal's relaxation moved far from the starting structure.", "The crystal's strongest bonds, judged by their lengths, formed layers before its relaxation, and now form a three-dimensional network.", "Started from a learned potential's guess instead, DFT relaxes the crystal into another form, with space group P1 and 16.81 Å³ per atom, which is 23 meV per atom lower, and which the energy above the hull doesn't count.", "Another structure of this formula, one from the Materials Project in space group P1 too but with its atoms arranged differently, lies 10 meV per atom below the crystal.", "No moments survive from a start with parallel spins.", "The ground state's Fermi level lies about 0.9 eV above a gap of about 0.4 eV, with 1 electron between them for every 15 atoms."]}}